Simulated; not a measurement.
{"formula": "Ag3Cu2PuO6", "space_group": "C2/m", "property": "orbital make-up of the electronic states", "method": {"name": "r²SCAN+U (U = 1 eV on Pu), with Löwdin's projections of the states", "program": "dft", "known_error": "We haven't tested it with a U on an f shell, and without a U another choice of orbitals often changes a share by 10 to 60% of itself, and typically moves a centre by 0.1 eV, or by 0.3 for an early metal's d and 0.7 for a metal's p."}, "notes": ["The DFT code projects the states on free atoms' orbitals, made orthogonal by Löwdin's method, and our own script averages over energy, so counts and shares are approximate.", "A shell's centre is the mean energy of the middle 80% of its filled states, over all its element's atoms, and its marks are the means around their 10% and 90% points. Its count includes its share of the bonds, so a formally empty shell has one too.", "What a shell has below the lowest energy that is counted, as in the 2s bands of N, O and F, is left out, so its count can be short.", "Energies are from the valence-band top, and states are counted down to −12 eV. A shell may have gaps between its marks, so its centre is a mean and needn't be a level. Weight in a distant band can pull a mark far out, and the centre too.", "The U lowers the filled states of the shell that it acts on and raises the empty ones, so these figures depend on its size.", "In reality the 5f states of Pu are much changed by spin–orbit coupling and by correlation, which are left out, so their figures are only a rough guide.", "The shares of the highest filled and the lowest empty state are means over any states that are degenerate with them. Those within 0.3 eV can differ, since a flatter band nearby can outweigh that state.", "The rest of the states lies in shells that aren't named, such as most elements' outer s, or in no orbital, as between the atoms. Most metals' empty p shells aren't projected on, so their neighbours' counts and shares take in part of that weight.", "The d shell of Pu is wide enough to take in part of the neighbours' states, so its weight in the filled states can be too high.", "The remaining notes are on the crystal's structure and ground state.", "r²SCAN binds monovalent Cu in oxides too weakly against divalent Cu and the metal, by about 0.1 eV for each Cu atom in our test against measurement. So it makes Cu₂O unstable against CuO and Cu, though the real one is stable.", "r²SCAN+U can choose the wrong magnetic order, or give one to a crystal that really has none."], "caution": "The crystal's structure or ground state is in some doubt; see the notes after the results.", "values": {"filled_shells": {"Ag 4d": {"electrons_per_atom": 9.7, "centre_eV": -3.54, "lower_mark_eV": -5.2, "upper_mark_eV": -2.0}, "Cu 3d": {"electrons_per_atom": 9.2, "centre_eV": -2.34, "lower_mark_eV": -4.9, "upper_mark_eV": -0.7}, "Pu 6d": {"electrons_per_atom": 1.6, "centre_eV": -4.8, "lower_mark_eV": -6.5, "upper_mark_eV": -2.0}, "Pu 5f": {"electrons_per_atom": 4.8, "centre_eV": -2.12, "lower_mark_eV": -4.4, "upper_mark_eV": -0.9}, "O 2p": {"electrons_per_atom": 4.9, "centre_eV": -3.83, "lower_mark_eV": -6.0, "upper_mark_eV": -1.0}}, "shares_within_0.3_eV_of_the_valence_band_top_percent": {"O 2p": 39, "Cu 3d": 39, "Ag 4d": 10, "Pu 5f": 6, "Pu 6d": 1, "the rest": 6}, "shares_within_0.3_eV_of_the_conduction_band_bottom_percent": {"Pu 5f": 64, "Cu 3d": 14, "O 2p": 14, "Ag 4d": 1, "the rest": 6}, "shares_of_the_highest_filled_state_percent": {"O 2p": 36, "Cu 3d": 24, "Ag 4d": 16, "Pu 5f": 16, "the rest": 7}, "shares_of_the_lowest_empty_state_percent": {"Cu 3d": 46, "Pu 5f": 17, "O 2p": 15, "Ag 4d": 4, "the rest": 18}}, "structure": {"cell": {"a": 5.765, "b": 9.036, "c": 6.538, "beta": 104.55}, "sites": [["Ag", "2a", 0, 0, 0], ["Ag", "4g", 0, 0.3258, 0], ["Cu", "4h", 0, 0.1608, 0.5], ["Pu", "2d", 0, 0.5, 0.5], ["O", "4i", 0.0989, 0, 0.3361], ["O", "8j", 0.0779, 0.322, 0.3227]], "relaxed_in": "r²SCAN+U (U = 1 eV on Pu)", "starting_structure": "a calculated one from the Alexandria database"}, "ground_state": {"method": "r²SCAN+U", "program": "dft", "energy_above_hull_meV_per_atom": 88, "magnetic_order": "antiferromagnetic"}, "notes_on_the_results": {"notes": ["The remaining notes are on the crystal's structure and ground state.", "The ground state's moments on plutonium are the spins alone, without the orbital moments that spin–orbit coupling brings. The real moments on plutonium, and their order, may be quite different, or they may vanish.", "In rougher runs, whose k-points may differ, another magnetic order lies only 2.7 meV per Cu or Pu atom above the one that is given, and has a gap in r²SCAN+U that is about 0.3 eV narrower.", "An order of the f orbitals strains the crystal by up to 0.3% and shifts atoms by up to 0.02 Å, which is averaged out in the structure that is given.", "The electrons with a U may settle in several states, and this is the lowest that a search found in this cell.", "The crystal has moments on Cu, which has no U, and in our tests on such compounds the gap in r²SCAN+U was typically a third of HSE06's."]}, "run_times": {"this_property": ["r²SCAN+U single point with density of states (24 atoms, 108 k-points, 720-point k-mesh for the density of states, spin-polarised): 8.5 min on 16 vCPUs (Intel Xeon)."]}}